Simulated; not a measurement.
{"formula": "Bi2CoTiO6", "space_group": "Pm", "property": "orbital make-up of the electronic states", "method": {"name": "r²SCAN+U (U = 2.3 eV on Co and 1.4 eV on Ti), with Löwdin's projections of the states", "program": "our DFT code", "known_error": "In our tests on eleven compounds of Cr to Ni, VASP's U, which acts on other orbitals than our DFT code's, gave the d states 1 to 9 points more of the valence edge, in one made the lowest empty state another band's, and moved the d states' centre up by up to 0.4 eV and the anion's p down by up to 0.6 in the five where those were compared, while another choice of orbitals often changes a share by 10 to 60% of itself."}, "notes": ["Our DFT code projects the states on free atoms' orbitals, made orthogonal by Löwdin's method, and our own script averages over energy, so counts and shares are approximate.", "A shell's centre is the mean energy of the middle 80% of its filled states, over all its element's atoms, and its marks are the means around their 10% and 90% points. Its count includes its share of the bonds, so a formally empty shell has one too.", "What a shell has below the lowest energy that is counted, as in the 2s bands of N, O and F, is left out, so its count can be short.", "Energies are from the valence-band top, and states are counted down to −12 eV, or −17 for Bi 6s. A shell may have gaps between its marks, so its centre is a mean and needn't be a level. Weight in a distant band can pull a mark far out, and the centre too.", "The U lowers the filled states of the shell that it acts on and raises the empty ones, so these figures depend on its size.", "The shares of the highest filled and the lowest empty state are means over any states that are degenerate with them. Those within 0.3 eV can differ, since a flatter band nearby can outweigh that state.", "The rest of the states lies in shells that aren't named, such as most elements' outer s, or in no orbital, as between the atoms. Most metals' empty p shells aren't projected on, so their neighbours' counts and shares take in part of that weight.", "These states are calculated without spin–orbit coupling, which would split Bi 6p.", "The remaining notes are on the crystal's structure and ground state.", "In our tests on oxides, the gap in r²SCAN with a U missed measured ones by 0.5 eV on average, and was about as often too wide as too narrow.", "With spin–orbit coupling a gap in r²SCAN+U is usually too narrow, so it needn't be nearer the real one than the gap without.", "r²SCAN+U can choose the wrong magnetic order, or give one to a crystal that really has none."], "caution": "The crystal's structure or ground state is in some doubt; see the notes after the results.", "values": {"filled_shells": {"Bi 6s": {"electrons_per_atom": 1.7, "centre_eV": -9.07, "lower_mark_eV": -10.5, "upper_mark_eV": -2.3}, "Bi 6p": {"electrons_per_atom": 1.4, "centre_eV": -4.27, "lower_mark_eV": -5.8, "upper_mark_eV": -1.8}, "Co 3d": {"electrons_per_atom": 7.2, "centre_eV": -2.74, "lower_mark_eV": -5.4, "upper_mark_eV": -0.4}, "Ti 3d": {"electrons_per_atom": 1.9, "centre_eV": -3.97, "lower_mark_eV": -5.7, "upper_mark_eV": -2.0}, "O 2p": {"electrons_per_atom": 5.0, "centre_eV": -3.37, "lower_mark_eV": -5.7, "upper_mark_eV": -1.3}}, "shares_within_0.3_eV_of_the_valence_band_top_percent": {"Co 3d": 59, "O 2p": 33, "Bi 6p": 3, "Bi 6s": 2, "Ti 3d": 1, "the rest": 2}, "shares_within_0.3_eV_of_the_conduction_band_bottom_percent": {"Bi 6p": 68, "O 2p": 8, "Ti 3d": 3, "Co 3d": 2, "Bi 6s": 2, "the rest": 18}, "shares_of_the_highest_filled_state_percent": {"Co 3d": 56, "O 2p": 36, "Bi 6p": 3, "Bi 6s": 3, "Ti 3d": 1, "the rest": 2}, "shares_of_the_lowest_empty_state_percent": {"Bi 6p": 70, "O 2p": 6, "Ti 3d": 3, "Co 3d": 2, "Bi 6s": 1, "the rest": 18}}, "structure": {"cell": {"a": 4.775, "b": 5.379, "c": 5.398, "beta": 91.08}, "sites": [["Bi", "1a", 0, 0, 0], ["Bi", "1b", 0.0402, 0.5, 0.546], ["Co", "1a", 0.4485, 0, 0.5591], ["Ti", "1b", 0.4376, 0.5, 0.0765], ["O", "1a", 0.8472, 0, 0.6255], ["O", "1b", 0.8069, 0.5, 0.0736], ["O", "2c", 0.2995, 0.258, 0.8271], ["O", "2c", 0.3113, 0.2625, 0.3163]], "relaxed_in": "r²SCAN+U (U = 2.3 eV on Co and 1.4 eV on Ti)", "starting_structure": "a calculated one from the Alexandria database"}, "ground_state": {"method": "r²SCAN+U", "program": "our DFT code", "energy_above_hull_meV_per_atom": 45, "magnetic_order": "antiferromagnetic"}, "notes_on_the_results": {"notes": ["The remaining notes are on the crystal's structure and ground state.", "The electrons with a U may settle in several states, and this is the lowest that a search found in this cell."]}, "run_times": {"this_property": ["Our DFT code, r²SCAN+U single point with density of states (20 atoms, 5×5×5 k-mesh, 1,100-point k-mesh for the density of states, spin-polarised): 3.5 min on 16 vCPUs (Intel Xeon)."]}}